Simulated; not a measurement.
{"formula": "MnSbF4", "space_group": "I4_1/amd", "property": "magnetic ordering temperature, exchange couplings and magnons", "method": {"name": "r²SCAN+U (U = 1.7 eV on Mn) fit to collinear orders' energies, with a classical Monte Carlo", "program": "The DFT code and UppASD 6.0.2", "known_error": "On oxides and fluorides with a U it was mostly too low, and came within a quarter of the measured ordering temperature for 7 of 9 in our first test but only 1 of 11 in a second, where it gave 0.1 to 2 times the measured one, and it was far too high for a ferromagnetic iodide."}, "notes": ["The couplings are from the energies of collinear orders, with the relaxed crystal held. 12 runs were made, in cells of up to 24 atoms. The k-meshes have 48 to 96 points.", "The Curie–Weiss temperature is much rougher than an ordering temperature, and can have the wrong sign where couplings compete.", "With the same couplings, quantum spins S would have mean-field and Curie–Weiss temperatures (S + 1)/S times as large as these classical ones.", "With a U the couplings and magnons may still be too strong. Classical spins order too low, which can hide that in the temperature.", "The values leave out spin–orbit coupling.", "The remaining notes are on the crystal's structure and ground state.", "In our tests on five chlorides and bromides, the gap in r²SCAN with a U was up to 1.5 eV too narrow. We have tested no fluoride, whose gap may be several eV too narrow.", "r²SCAN+U can choose the wrong magnetic order, or give one to a crystal that really has none."], "caution": "Some of these results are doubtful; see the notes after them.", "values": {"neel_temperature_K": null}, "structure": {"origin_choice": 2, "cell": {"a": 8.003, "c": 5.961}, "sites": [["Mn", "4a", 0, 0.75, 0.125], ["Sb", "4b", 0, 0.25, 0.375], ["F", "16h", 0, 0.0136, 0.7375]], "relaxed_in": "r²SCAN+U (U = 1.7 eV on Mn)", "starting_structure": "a calculated one from the Alexandria database"}, "ground_state": {"method": "r²SCAN+U", "program": "dft", "energy_above_hull_meV_per_atom": 373, "magnetic_order": "antiferromagnetic"}, "notes_on_the_results": {"notes": ["The fit is too poor for any of the figures below to be given as a value. Such a misfit comes from couplings of more than two spins, from orbitals that are filled differently in different orders, or from longer couplings than could be fitted.", "They are fitted to E = −Σ J e·e over pairs of unit vectors, so a positive J favours parallel spins. There are 5 couplings, out to 8.0 Å, which take in those of longer bonds. Of the couplings, 2 are too small to tell from none, and taken as none. The fit misses the energies by 11 meV per spin, where those energies span 180 meV per spin. The spins are Mn 4.2 μB, by the orders' net moments.", "The chief couplings in meV, each with the first atom's number of such neighbours and how their spins lie: Mn–Mn −13.4 (4 at 4.27 Å, opposed), +58.4 (2 at 5.96 Å, parallel), −14.3 (4 at 6.00 Å, opposed).", "All of one atom's couplings add up to: Mn +228 meV. In such a sum each counts as positive where it favours this order. In the model, parallel spins lie 111 meV per spin above this order, with the structure held.", "In the model this order is stable against every small turn, so no spiral, canting or other order lies lower.", "In a classical Monte Carlo (UppASD) it orders at 629 K, against 881 K in mean field. The Curie–Weiss temperature is +23 K.", "Magnons, by UppASD's linear spin-wave theory without anisotropy: their band is 164 meV wide, and long waves travel at 56 km/s in the fastest direction and 23 in the slowest."]}, "run_times": {"this_property": ["r²SCAN+U single point, 4 runs (spin-polarised): from 19 s (12 atoms, 96 k-points) to 79 s (24 atoms, 48 k-points) on 4 vCPUs (AMD EPYC), summing to 2.5 min.", "r²SCAN+U single point, 8 runs (24 atoms, 48 k-points, spin-polarised): 9 to 27 s each on 16 vCPUs (AMD EPYC), summing to 2.1 min.", "UppASD, classical Heisenberg Monte Carlo temperature scan with the model's ground state and spin waves (2 spins and 10 couplings per cell, supercells of some thousands of spins): 27 s on 16 vCPUs (AMD EPYC).", "Together these used 51 vCPU-minutes."]}}